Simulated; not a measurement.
{"formula": "Rb5AuO", "space_group": "C2/c", "property": "Bader charges", "method": {"name": "r²SCAN, with Bader's analysis of the density", "program": "our DFT code", "known_error": "In our tests on over 100 crystals, our DFT code's and VASP's mean charges of an element differed by 0.01 e in the median, and by about 0.3 e at most, in perchlorates, where our DFT code's match a calculation with all the electrons."}, "notes": ["Sites are numbered by element in the order of the structure's list, and are given only where an element's atoms differ by 0.05 e or more.", "A Bader charge is not an oxidation state: in a salt it's usually smaller, and in an alloy it also counts how the atoms share the space.", "Our own script averages the atoms' charges, and gives any maximum of the density on a bond between two like atoms of a non-metal or metalloid to those atoms.", "Electrons between the atoms, as in an electride, count as an atom's unless the density has a maximum there.", "The values leave out spin–orbit coupling."], "values": {"mean_charges_e": {"Rb": 0.59, "Au": -1.12, "O": -1.51}, "charges_of_unlike_sites_e": {"Rb1": 0.68, "Rb2": 0.66, "Rb3": 0.47}, "mean_basin_volumes_Å3": {"Rb": 45.2, "Au": 63.4, "O": 23.1}, "electrons_outside_the_atoms_per_formula_unit": 0.32}, "structure": {"cell": {"a": 13.914, "b": 9.408, "c": 11.283, "beta": 114.48}, "sites": [["Rb", "4e", 0, 0.0617, 0.25], ["Rb", "8f", 0.0166, 0.2848, 0.9715], ["Rb", "8f", 0.2182, 0.0227, 0.613], ["Au", "4e", 0, 0.4346, 0.25], ["O", "4a", 0, 0, 0]], "relaxed_in": "r²SCAN", "starting_structure": "a calculated one from the Alexandria database"}, "ground_state": {"method": "r²SCAN", "program": "our DFT code", "energy_above_hull_meV_per_atom": 27, "magnetic_order": "none"}, "notes_on_the_results": {"notes": ["The density has maxima away from the nuclei, whose 0.32 electrons per formula unit belong to no atom.", "The basins leave out 7% of the cell, where the density is under 0.001 electrons per bohr³ or belongs to no atom."]}, "run_times": {"this_property": ["Our DFT code, r²SCAN single point with Bader charges (14 atoms, 144 k-points): 12 s on 16 vCPUs (AMD EPYC)."]}}